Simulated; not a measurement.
{"formula": "AgZrBr6", "space_group": "C2/m", "property": "magnetic ground state among collinear orders", "method": {"name": "r²SCAN+rVV10", "program": "dft", "known_error": "On insulators without a U in our tests, it told rightly whether a magnet has a net moment or is an antiferromagnet in 124 of 135, missed measured ordered moments by 0.4 μB on average, and gave an order to 9 of 22 that really have none. Its competing phases and elements may have used any of our builds. Put on one zero, their energies agreed within 0.13 meV per atom in nine of ten, but about one magnetic run in fifty ended in another state."}, "notes": ["The moments are spins alone, and a site's is that within a sphere whose radius is about 0.4 of its atom's shortest bond.", "A label such as Br2 counts that element's sites, in the structure's order."], "caution": "Some of these results are doubtful; see the notes after them.", "structure": {"cell": {"a": 6.759, "b": 11.303, "c": 6.789, "beta": 113.36}, "sites": [["Ag", "2a", 0, 0, 0], ["Zr", "2d", 0, 0.5, 0.5], ["Br", "4i", 0.2729, 0, 0.7268], ["Br", "8j", 0.2457, 0.1664, 0.2468]], "relaxed_in": "r²SCAN+rVV10", "starting_structure": "a calculated one from the Alexandria database"}, "values": {"magnetic_order": "antiferromagnetic", "kind_of_order_is_decided_in_this_method": true, "net_moment_μB_per_formula_unit": 0.0, "site_moments_μB": {"Ag": [0.26, -0.26], "Br2": [0.11, -0.11]}, "list_of_orders": [{"order": "spins opposed in none of the Ag–Ag pairs at 6.57 Å, none at 6.76 Å and all at 6.79 Å", "energy_meV_per_magnetic_atom": -35}, {"order": "the ground state's order (spins opposed in half of the Ag–Ag pairs at 6.57 Å, all at 6.76 Å and none at 6.79 Å)", "energy_meV_per_magnetic_atom": -35}, {"order": "spins opposed in all of the Ag–Ag pairs at 6.57 Å, none at 6.76 Å and all at 6.79 Å", "energy_meV_per_magnetic_atom": -31}, {"order": "spins opposed in half of the Ag–Ag pairs at 6.57 Å, all at 6.76 Å and all at 6.79 Å", "energy_meV_per_magnetic_atom": -2.2}, {"order": "parallel spins", "energy_meV_per_magnetic_atom": 0}]}, "ground_state": {"method": "r²SCAN+rVV10", "program": "dft", "energy_above_hull_meV_per_atom": 37}, "notes_on_the_results": {"notes": ["By their coarse meshes of k-points, the list's energies can be several meV off.", "Spins are opposed in half of the Ag–Ag pairs at 6.58 Å and in all at 6.76 Å. The spins form alternating (110) layers, 5.4 Å apart. With its spins parallel, the net moment is 0.95 μB per formula unit, which counts the spin outside the spheres too.", "This is the lowest state found from 13 collinear starts. The list's distances and energies, per Ag, are from rougher runs with fewer k-points, on the structure relaxed from parallel spins. With the two compared states relaxed and with the full k-points, this state lies 36 meV per Ag below parallel spins. The list leaves out further states, from −0.4 up. In the list, the states at −2.2 and 0 are metals.", "In r²SCAN+rVV10, a gap as narrow as this crystal's is often half the real one, or less."]}}